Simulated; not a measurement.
{"property": "core-level binding energies and their shifts (XPS)", "molecule": "tmeda", "molecule_name": "tetramethylethylenediamine", "structure_from": "One conformer of a single free molecule, which r²SCAN+rVV10 in our DFT code relaxed from the learned potential OrbMol's. Some such vapours are largely dimers, and some of these compounds may never have been made.", "definition": "A binding energy is the energy that takes one electron out of that atom's core shell, with the other electrons relaxed and the nuclei held, as in the main line of an X-ray photoelectron spectrum (XPS). It counts from the vacuum level. A shift is this line less the other, so that a positive one is a higher binding energy. Its initial-state part is the change in the depth of the shell's Kohn–Sham level without a hole, and its final-state part is the rest, which is negative where the hole is better screened. Satellites, multiplets and vibrations are left out.", "method": "Plane-wave PAW DFT in VASP 6.6.1, in r²SCAN, HSE06, RPBE and PBEsol, all on that one structure, with a cutoff of 450 eV, real-space projectors, Gaussian smearing of 0.05 eV and a cube 18 Å wide, with the Coulomb kernel cut off. The PAW files are C, N_GW and H. Each energy is the difference of two self-consistent total energies, with and without the hole (ΔSCF). The hole is spherical and has no spin, and the rest of the core is frozen. The runs have no spin. The electron leaves the molecule. With a hole the bands' fillings are held, with few or no empty bands, so VASP's warnings of too few bands and of their order are expected. The energy is minimised until a step gains under 3 meV, or for at most 40 steps (twice, if those still gain over 30), in PBEsol from the ground state's orbitals, and then in each other functional from the last one's. That aims at the state which grows out of the ground state, though where the hole pulls an empty level down, electrons can drift into it. Charges are Bader's, from critic2, and count the hole's own. They're only a rough guide to a shift, since a hole makes its atom's basin swell, and the border between two atoms of one element moves easily.", "scale": "The calculation gives only differences, so each functional is made to match one measured line of each element, which no shift depends on: C 1s at 290.84 eV in CH4 gas (as given by Wang and Chong, 2025); N 1s at 405.52 eV in NH3 gas (as given by Jana and Herbert, 2023).", "known_errors": "Our lab check was on free molecules. r²SCAN missed 90 measured shifts between two gases or two atoms of one by 0.14 eV on average, or 7% of their mean size (HSE06 by 0.16 eV, RPBE by 0.21 eV and PBEsol by 0.17 eV), and by 0.8 at most, and had the right sign in 86 of the 86 of 0.2 eV or more. That met our own marks. On the molecules by which we chose the PAW files, r²SCAN's shifts differed on average from those of all-electron PySCF, whose whole core relaxes, by 0.05 eV for C (1%; 10 molecules; 0.03 eV in the final-state part alone) and 0.04 eV for N (1%; 8 molecules; 0.02 eV in the final-state part alone). A line also depends on its structure: bonds 0.02 Å shorter moved one molecule's Hf 4f by 0.22 eV.", "lines": [{"line": "C 1s", "atom": "C1", "which_is": "C bonded to 3 H and N", "atoms_like_it_with_itself": 4, "bond_lengths_ang": {"H": [1.09, 1.09, 1.11], "N": [1.45]}, "binding_energy_eV": {"r²SCAN": 291.16, "HSE06": 291.17, "RPBE": 291.1, "PBEsol": 291.17}, "shifts": [{"from": "free CH4's C bonded to 4 H", "eV": {"r²SCAN": 0.32, "HSE06": 0.33, "RPBE": 0.25, "PBEsol": 0.33}, "initial-state_part_in_r²SCAN_eV": 0.95, "final-state_part_in_r²SCAN_eV": -0.63}], "in_r²SCAN": {"bader_charge_without_and_with_the_hole_e": [0.39, -0.75]}}, {"line": "N 1s", "atom": "N2", "which_is": "N bonded to 3 C", "atoms_like_it_with_itself": 2, "bond_lengths_ang": {"C": [1.45, 1.45, 1.46]}, "binding_energy_eV": {"r²SCAN": 404.56, "HSE06": 404.6, "RPBE": 404.53, "PBEsol": 404.72}, "shifts": [{"from": "free NH3's N bonded to 3 H", "eV": {"r²SCAN": -0.96, "HSE06": -0.92, "RPBE": -0.99, "PBEsol": -0.8}, "initial-state_part_in_r²SCAN_eV": 0.48, "final-state_part_in_r²SCAN_eV": -1.44}], "in_r²SCAN": {"bader_charge_without_and_with_the_hole_e": [-1.13, -1.13]}}, {"line": "C 1s", "atom": "C3", "which_is": "C bonded to 2 H, N and C", "atoms_like_it_with_itself": 2, "bond_lengths_ang": {"H": [1.09, 1.11], "N": [1.46], "C": [1.52]}, "binding_energy_eV": {"r²SCAN": 290.98, "HSE06": 291.01, "RPBE": 290.92, "PBEsol": 291.03}, "shifts": [{"from": "free CH4's C bonded to 4 H", "eV": {"r²SCAN": 0.14, "HSE06": 0.17, "RPBE": 0.08, "PBEsol": 0.19}, "initial-state_part_in_r²SCAN_eV": 1.11, "final-state_part_in_r²SCAN_eV": -0.97}], "in_r²SCAN": {"bader_charge_without_and_with_the_hole_e": [0.39, -0.71]}}], "agreement_of_the_functionals": {"shifts_whose_sign_they_agree_on": 2, "shifts_whose_sign_they_disagree_on": 0, "other_shifts_within_0.1_eV_of_zero_in_one_or_more": 1, "their_mean_span": "0.13 eV, or 27% of the shifts' mean size"}, "structure": {"about": "In Å. The atoms with lines are numbered.", "atoms": ["C1 0.00 0.00 0.00", "N2 -4.72 -0.95 0.01", "C3 -3.42 -1.48 0.41", "N -0.99 -1.03 0.24", "C -0.65 -1.79 1.42", "C -2.32 -0.44 0.34", "C -5.19 0.07 0.93", "C -5.69 -2.02 -0.08", "H 0.98 -0.46 -0.12", "H -0.24 0.54 -0.92", "H 0.06 0.73 0.83", "H -1.34 -2.63 1.56", "H 0.36 -2.20 1.31", "H -0.67 -1.18 2.34", "H -2.49 0.17 -0.55", "H -2.37 0.24 1.22", "H -3.16 -2.29 -0.29", "H -3.48 -1.93 1.42", "H -6.17 0.43 0.61", "H -5.28 -0.31 1.97", "H -4.51 0.92 0.94", "H -5.35 -2.76 -0.81", "H -6.65 -1.62 -0.42", "H -5.86 -2.53 0.88"]}, "run_times": ["the ground state of a molecule in VASP, in PBEsol and then RPBE and then r²SCAN and then HSE06 (24 atoms): 234 s on 16 vCPUs (Intel Xeon).", "a core hole of a molecule in VASP, in PBEsol and then RPBE and then r²SCAN and then HSE06, 3 runs (24 atoms): 183 to 285 s each on 16 vCPUs (AMD EPYC, Intel Xeon)."]}